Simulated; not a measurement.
{"formula": "MgPd8As2", "space_group": "Cm", "property": "relaxed structure and formation energy", "method": {"name": "r²SCAN", "program": "dft", "known_error": "On alloys and other crystals with few anions or none in our tests, it missed measured formation enthalpies by 0.05 eV per atom and volumes by 1.5% on average. Its competing phases and elements may have used any of our builds. Put on one zero, their energies agreed within 0.13 meV per atom in nine of ten, but about one magnetic run in fifty ended in another state."}, "notes": ["A learned potential took the relaxation's first steps, and DFT finished it. No distortion of lower symmetry was looked for, except any that an order of spins or orbitals brings, so the crystal may be unstable against one.", "The hull is built from a list of measured and predicted phases of these elements, in the same method. Most of those were relaxed by a learned potential and then loosely by DFT, which in a few left the potential's cell as it was.", "In our tests the cohesive energies of 22 transition metals missed by 0.4 eV per atom on average, and a compound carries its elements' errors in proportion.", "The states at the Fermi level are averaged over about 0.1 eV.", "A label such as Pd1 counts that element's sites, in the structure's order.", "The formation energy is relative to hcp Mg, fcc Pd (ferromagnetic in r²SCAN, unlike the real metal; the moments lower that metal by about 10 meV per Pd atom) and black As (not its usual form).", "Our list of phases has no other structure of this formula, so none was compared."], "structure": {"cell": {"a": 6.787, "b": 12.766, "c": 4.887, "beta": 126.07}, "sites": [["Mg", "2a", 0, 0, 0], ["Pd", "2a", 0.3884, 0, 0.6908], ["Pd", "2a", 0.5898, 0, 0.3703], ["Pd", "4b", 0.2538, 0.3105, 0.7759], ["Pd", "4b", 0.27, 0.1732, 0.2484], ["Pd", "4b", 0.4842, 0.3809, 0.4821], ["As", "4b", 0.0373, 0.3407, 0.0454]], "relaxed_in": "r²SCAN", "before_relaxation": {"source": "a calculated one from the Alexandria database", "space_group": "Cm", "cell": {"a": 6.869, "b": 12.875, "c": 4.916, "beta": 126.17}, "sites": [["Mg", "2a", 0, 0, 0], ["Pd", "2a", 0.3883, 0, 0.6892], ["Pd", "2a", 0.5901, 0, 0.3696], ["Pd", "4b", 0.2554, 0.3103, 0.7744], ["Pd", "4b", 0.2708, 0.1734, 0.2475], ["Pd", "4b", 0.4859, 0.381, 0.483], ["As", "4b", 0.0381, 0.3404, 0.0435]]}}, "values": {"formation_energy_eV_per_atom": -0.411, "energy_above_hull_meV_per_atom": 58, "cohesive_energy_eV_per_atom": 4.07, "band_gap_eV": 0.0, "states_at_fermi_level_per_eV_per_atom": 0.38, "unenhanced_sommerfeld_coefficient_mJ_per_K2_per_mol_of_atoms": 0.89, "density_g_per_cm3": 9.95, "volume_Å3_per_atom": 15.56, "magnetic_order": "none", "dimensions_of_bonding": 3, "is_polar": true, "nearest_neighbours_Å": {"Pd–As": 2.47, "Mg–Pd": 2.67}, "neighbours": {"Mg": "11 Pd (10 at 2.67 to 2.90 and 1 at 3.28 Å)", "Pd1": "2 As at 2.47 Å, 6 Pd (1 at 2.62, 3 at 2.75 and 2 at 2.86 Å) and 1 Mg at 2.80 Å", "Pd2": "2 As at 2.47 Å, 8 Pd at 2.62 to 2.90 Å and 2 Mg at 2.67 and 3.28 Å", "Pd3": "3 As (1 at 2.48, 1 at 2.51 and 1 at 2.98 Å), 8 Pd at 2.74 to 3.17 Å and 1 Mg at 2.77 Å", "Pd4": "3 As (1 at 2.49, 1 at 2.54 and 1 at 3.19 Å), 1 Mg at 2.67 Å and 9 Pd at 2.74 to 3.17 Å", "Pd5": "2 As at 2.53 and 3.12 Å, 9 Pd at 2.75 to 3.12 Å and 2 Mg at 2.86 and 2.90 Å [1 more As at 3.69 Å]", "As": "10 Pd (7 at 2.47 to 2.54 and 3 at 2.98 to 3.19 Å)"}, "lowest_mixture_of_other_formulas": [{"formula": "MgPd5As", "space_group": "P4/mmm", "share_of_atoms": 0.636, "formation_energy_eV_per_atom": -0.526, "structure_is_by_analogy": true}, {"formula": "Pd3As", "space_group": "I-4", "share_of_atoms": 0.364, "formation_energy_eV_per_atom": -0.368, "structure_is_from": "the Materials Project"}], "energy_above_that_mixture_meV_per_atom": 58}, "notes_on_the_results": {"notes": ["Through their 2 As, Pd1 and Pd2 each share an edge with 1 Pd, and corners with 16 Pd (Pd–As–Pd 58 to 153°). Through their 3 As, Pd3 and Pd4 each share edges with 3 Pd, and corners with 21 Pd (Pd–As–Pd 54 to 169°). Through its 2 As, Pd5 shares corners with 18 Pd (Pd–As–Pd 54 to 159°). That count leaves out Mg.", "No lower state came from starting with parallel spins."]}, "run_times": {"relaxation_and_ground_state": ["The learned potential PET-MAD, first guess at the structure, which DFT may not use (11 atoms): 18 s on 4 vCPUs (AMD EPYC).", "r²SCAN single point, 2 runs (11 atoms): 39 s (189 k-points, light settings) and 43 s (63 k-points, spin-polarised) on 4 vCPUs (Intel Xeon).", "r²SCAN single point, 3 runs (11 atoms): from 10 s (189 k-points, spin-polarised, light settings) to 26 s (480 k-points) on 16 vCPUs, summing to 61 s.", "r²SCAN relaxation (11 atoms, 240 k-points, 5 steps): 15 s on 16 vCPUs (AMD EPYC).", "r²SCAN single point with band energies (11 atoms, 280 k-points, bands at 366 k-points): 41 s on 16 vCPUs (Intel Xeon).", "Together these used 38 vCPU-minutes."]}}